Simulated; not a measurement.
{"fragment": "CH3", "formula": "CH3", "covered_by": "(MeCp)*, 3 in the cell, or 1.9 a nm²", "abbreviations": {"MeCp": "methylcyclopentadienyl, C6H7"}, "face": "Ir(111)", "about": "Part of a network of reactions for the thermal atomic layer deposition of Ir on itself. The slab was cut from the crystal at rev-vdW-DF2's lattice (a = 3.859 Å), and is 11.1 Å thick, with its lowest 67% of atoms held. In rev-vdW-DF2's tests of this slab with Cl, CO and an adatom, a finer k-mesh than the energies' moved an energy of adsorption by up to 0.02 eV (1.0%), a wider cell (where the site was the same) by 0.05 eV (2.3%), and more held layers by 0.06 eV (2.9%), where the percentages are of those energies' mean size.", "method": "Plane-wave PAW DFT in our DFT code. rev-vdW-DF2 made the structures and vibrations, from starts that learned potentials proposed, and r²SCAN+rVV10, optB88-vdW and RPBE are single points on those structures. optB88-vdW is close kin to rev-vdW-DF2, so their agreement shows little. RPBE has no dispersion, so it binds large fragments too weakly, to the slab and to each other. A star marks what is adsorbed. Energies are electronic, with no zero-point energy unless they say so. PET-MAD ran with D3 dispersion. The slab is Ir150, with its lowest 100 atoms held, in a cell of 1.61 nm² by 27.5 Å, with a dipole correction. Its k-mesh is 2×2 shifted for structures and 3×3 shifted for energies, which are extrapolated from a Gaussian smearing of 0.2 eV. Each energy had a search for lower electronic states. rev-vdW-DF2's also tested for a magnet, and the other methods have spin only where it found one. In a bond or a structure the slab's atoms are marked (s) and the layer's (l), and z is from the slab's highest atom under the layer alone. Atoms count as bonded within 1.22 times the sum of their covalent radii plus 0.1 Å, and hollows of different stacking aren't told apart. Wavenumbers are with the slab held still, so by the reduced mass the stretch of a bond to one of its atoms is too low, by up to about half where that atom is much the lighter. The layer is held still too, so the stretch of a heavy atom's bond to one of its light atoms can be several times too low. The layer's copies are spectators, and whatever the equation names is added to them. Every structure has that same count, which stay whole on the slab but are arranged anew, and its energy is taken against the layer alone, as its own search arranged it, which needn't be the lowest way. What is added can squeeze the spectators into the rest of a small cell, which can cost more than on a wide face at this coverage. Only a metal atom that is added, bare or in a complex, may bond to spectators, and not if one of its ligands is their like. Any other bond to one counts as another species, and so as another step. Whether such a layer would form, or last at a process's temperature, isn't tested here.", "the_layer_alone_in_rev-vdW-DF2": {"copies_by_their_bonds": {"C to 1 Ir (×5)": 3}}, "known_errors": ["Against 9 binding energies of H, O and small molecules on Ru, Rh and Ir, derived from measurements, the mean absolute error was 0.33 eV (29% of the mean size) in rev-vdW-DF2, 0.49 (43%) in r²SCAN+rVV10, 0.33 (29%) in optB88-vdW and 0.29 (25%) in RPBE. In rev-vdW-DF2, all of them were too strong. RPBE's error is mostly that of NH₃ and two alkanes, which it binds too weakly or not at all. In rev-vdW-DF2, 7 differences between them of over 0.2 eV (0.61 on average) were 25% off, and 100% had the right sign. So rev-vdW-DF2 missed our pass mark (0.2 eV and 25%, with differences under 50% off and 85% right in sign). Trends between faces are barely tested. No measured case had a halogen, a precursor or a large ligand, or was on Mo or a compound.", "That check is of clean faces. Among spectators only two values were checked, water's binding among O on Ru and CO's barrier to burning among O on Rh (with 0.44 of a layer, against the measured 0.5), and the mean absolute error was 0.18 eV (20% of the mean size) in rev-vdW-DF2, 0.33 (37%) in r²SCAN+rVV10, 0.18 (21%) in optB88-vdW and 0.27 (30%) in RPBE. These are too few for a pass.", "A lower arrangement may exist. A fragment that is no step's reactant has seldom had such a start.", "Of 161 random states and tops on covered faces, a search twice as long from another seed found one lower by over 0.1 eV for 29 (18%), by 1.12 eV at most, and only a higher one for 25. It found one for 1 of the 2 that had none.", "In 14 random cases with no spin in the narrower cells, VASP's r²SCAN+rVV10 gave the saddles' heights over their two ends within 0.008 eV of this program's on average (1.0% of their mean size), and 0.04 eV at worst."], "search": "The learned potential PET-MAD relaxed 73 starts, and then 32 changes to the lowest. Some were set aside, as it bonded to a spectator (8 starts); a spectator broke up (5 starts). Another learned potential relaxed the lowest again. DFT relaxed 4 of the proposed structures.", "reaction": "CH3(g) → CH3*", "its_energy_eV": {"covered": {"rev-vdW-DF2": -2.21, "r²SCAN+rVV10": -2.14, "optB88-vdW": -2.24, "RPBE": -1.59, "range": "0.65 eV, 32% of their mean size (0.10 eV without RPBE)", "signs": "agree"}, "clean": {"rev-vdW-DF2": -2.22, "r²SCAN+rVV10": -2.16, "optB88-vdW": -2.19, "RPBE": -1.69}}, "rise_from_the_clean_face_eV": {"rev-vdW-DF2": 0.01, "r²SCAN+rVV10": 0.02, "optB88-vdW": -0.05, "RPBE": 0.1, "range": "0.15 eV, of values near zero (0.07 eV without RPBE)", "signs": "differ, but only by RPBE's"}, "in_rev-vdW-DF2": {"bonded": "C to 1 Ir", "bonded_on_the_clean_face": "C to 1 Ir", "bonds_to_the_slab_Å": {"C1–Ir(s)": [2.12]}, "own_bonds_Å": {"C1–H2": 1.1, "C1–H3": 1.1, "C1–H4": 1.1}, "bader_charge_e": -0.16, "bader_charges_e": {"C1": -0.14, "H2": -0.01, "H3": -0.01, "H4": -0.01}, "work_function_eV": {"the_layer_alone": 4.01, "with_it": 3.95}, "wavenumbers_cm-1": "50 118 122 485 750 753 1163 1387 1389 2914 3002 3004", "to_the_nearest_spectators_Å": ["H3–H(l) 3.51", "H4–H(l) 3.51", "H2–H(l) 3.52"], "structure_Å": "C1 0.00 0.00 2.09; H2 0.86 -0.58 2.46; H3 -0.93 -0.45 2.46; H4 0.08 1.03 2.46; Ir(s) 0.00 0.00 -0.02; H(l) -3.35 -2.97 2.77; H(l) -0.89 4.39 2.77; H(l) 4.26 -1.42 2.77"}, "notes": ["Some of the clean face's values are from a cell of another width."], "run_times": ["a search for a fragment's layers with the learned potential PET-MAD (241 atoms): 2,875 s on 16 vCPUs (AMD EPYC).", "anneals by molecular dynamics, and relaxations with a learned potential, and not DFT (189 atoms): 151 s on one shared H100.", "relaxations with a learned potential, and not DFT, 2 runs (189 to 193 atoms): 1 to 2 s each on one shared H100.", "rev-vdW-DF2 relaxation of a slab in our DFT code, 8 runs (189 to 193 atoms): 233 to 504 s each on 16 vCPUs (AMD EPYC, Intel Xeon).", "a run of our DFT code that needed more memory, 3 runs (189 to 193 atoms): 253 to 425 s each on 16 vCPUs (AMD EPYC).", "rev-vdW-DF2 single point on a slab in our DFT code, with a search for lower electronic states, 3 runs (189 to 193 atoms): 839 to 916 s each on 32 vCPUs (AMD EPYC).", "a search for a fragment's poses with the learned potential PET-MAD (154 atoms): 278 s on 16 vCPUs (AMD EPYC).", "a search for a fragment's poses among spectators with the learned potential PET-MAD (193 atoms): 1,210 s on 16 vCPUs (Intel Xeon).", "r²SCAN+rVV10 single point on a slab in our DFT code, with a search for lower electronic states, 2 runs (189 to 193 atoms): 684 to 792 s each on 16 vCPUs (AMD EPYC).", "optB88-vdW single point on a slab in our DFT code, with a search for lower electronic states, 2 runs (189 to 193 atoms): 238 to 430 s each on 16 vCPUs (AMD EPYC, Intel Xeon).", "RPBE single point on a slab in our DFT code, with a search for lower electronic states, 2 runs (189 to 193 atoms): 205 to 256 s each on 16 vCPUs (AMD EPYC, Intel Xeon).", "rev-vdW-DF2 single point on a slab in our DFT code, with a search for lower electronic states (189 atoms): 169 s on 16 vCPUs (AMD EPYC).", "rev-vdW-DF2 force constants of an adsorbate by finite differences in our DFT code (193 atoms): 2,325 s on 16 vCPUs (Intel Xeon)."]}